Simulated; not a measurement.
{"formula": "BaCu6Ge2S8", "space_group": "Pbcm", "property": "point defect", "of": {"defect": "S vacancy", "site": ["S", "4d", 0.4219, 0.7716, 0.25]}, "method": {"name": "HSE06 supercell at one k-point, with the atoms held where r²SCAN left them after a search in PBEsol, and corrected for its size", "program": "VASP 6.6.1, with our DFT code for the band gap and the permittivities, and pydefect 0.10.1 for the correction", "known_error": "Seven anion vacancies' levels were 0.5 eV from measured ones on average."}, "notes": ["The remaining notes are on the crystal's structure and ground state.", "r²SCAN puts Cu's and Ag's filled d levels too high, so such a compound's gap is typically 0.6 to 1.1 eV too narrow, and can close."], "caution": "Some of these results are doubtful; see the notes after them.", "values": {"host_band_gap_eV": 2.09, "stable_charges": [0, -2], "further_charges_may_be_stable": true, "transition_levels": [{"charges": "0/-2", "above_valence_band_eV": 1.86, "below_conduction_band_eV": 0.23}]}, "structure": {"cell": {"a": 6.109, "b": 11.979, "c": 17.485}, "sites": [["Ba", "4d", 0.0693, 0.2281, 0.25], ["Cu", "8e", 0.0517, 0.0042, 0.6285], ["Cu", "8e", 0.4424, 0.5926, 0.5469], ["Cu", "8e", 0.4924, 0.2059, 0.1247], ["Ge", "4c", 0.0082, 0.25, 0], ["Ge", "4d", 0.4566, 0.9573, 0.25], ["S", "4d", 0.1903, 0.4962, 0.25], ["S", "4d", 0.4219, 0.7716, 0.25], ["S", "8e", 0.2251, 0.63, 0.0556], ["S", "8e", 0.2285, 0.1656, 0.584], ["S", "8e", 0.3128, 0.0269, 0.1404]], "relaxed_in": "r²SCAN", "starting_structure": "a calculated one from the Materials Project"}, "ground_state": {"method": "r²SCAN", "program": "our DFT code", "energy_above_hull_meV_per_atom": 24, "magnetic_order": "none"}, "notes_on_the_results": {"notes": ["Charges from +2 to −4 were calculated, in a supercell of 136 atoms whose images lie 12.2 Å apart. There, at one mean-value k-point, away from Γ, VASP relaxed 20 defect structures with PBEsol, and then, with r²SCAN, the best at each charge that the defect held. A relaxation stops, often at its first step in the second functional, once it is predicted to gain under 4 meV more in the first or 8 meV in the second, and that gain is counted. One that runs out of steps may have up to 50 meV left. The size correction (after Kumagai and Oba) uses a static permittivity of 11.2 to 12.6 by axis. Of three sites it is on the one that is lowest at a charge of +2, by 0.32 and 0.61 eV in PBEsol. Its other charges were started only there, and on another site its levels may differ. Of the five sites that S has, only three were calculated.", "VASP then ran HSE06 on five of the defect's structures and on the perfect cell, with the atoms held. Those are the states that were stable in r²SCAN or might become so, and the hybrid hasn't tested any other charge. The valence-band top is the perfect cell's highest level, moved by r²SCAN's step from its k-point to the true top, and the gap of 2.1 eV is HSE06's by our DFT code.", "The study in r²SCAN has these doubts. A charge more negative than −2 would be unusual for this defect, and isn't counted. Whether a charge more negative than −2 is stable isn't known, since that turns on an energy that this method can't give. The hybrid ran only on its structures, so a level beside a charge of −4 isn't settled here either.", "As the Fermi level rises through the gap, the defect's charge seems to go from 0 to −2, then −4. (0/−2) lies 1.86 eV above the valence-band top and 0.23 eV below the conduction-band bottom. It takes more than one electron at once (negative U), and there the charge −1 lies 0.26 eV higher. (−2/−4) isn't settled, and came out 2.06 eV above the valence-band top and 0.03 eV below the conduction-band bottom. It takes more than one electron at once (negative U), and there the charge −3 lies 0.16 eV higher. No positive state was found to be stable in the gap.", "Counting from the valence-band top, the study from r²SCAN's energies, in the same gap, has (0/−2) at 1.83 eV; (−2/−4) at 2.03 eV. Not all of that study's levels are settled.", "At a charge of 0, its nearest Ge (at first 2.23 Å away) moves about 0.4 Å inwards, and its 2 nearest Cu (at first 2.39 Å away) move about 0.65 Å outwards. At a charge of −2, its nearest Ge (at first 2.23 Å away) moves about 0.4 Å inwards, and its 2 nearest Cu (at first 2.39 Å away) move about 0.55 Å outwards. At a charge of −4, its nearest Ge (at first 2.23 Å away) moves about 0.45 Å inwards, and its 2 nearest Cu (at first 2.39 Å away) move about 0.6 Å outwards.", "That near the conduction-band bottom, and at so high a charge, (0/−2) and (−2/−4) may not lie in the gap at all, given the error of the correction for the cell's size. At a charge of −4 the defect has more electrons than its kind usually holds. The extra electrons may be trapped on the host's atoms beside it, and no run shows whether they would be lower if trapped far away."]}, "run_times": {"this_property": ["Our DFT code, r²SCAN single point (68 atoms, 8 k-points): 21 s on 16 vCPUs (AMD EPYC).", "Our DFT code, HSE06 single point with band energies (68 atoms, 4 k-points, bands at 3 k-points): 11 min on 32 vCPUs (AMD EPYC).", "Our DFT code, r²SCAN single point with band energies (68 atoms, 20 k-points, bands at 4 k-points): 33 s on 16 vCPUs (AMD EPYC).", "Our DFT code, r²SCAN DFPT Γ-point phonons, permittivity and Born charges with their ground state (68 atoms, 24 k-points, further k-points of its own for the field's response): 22 min on 16 vCPUs (AMD EPYC).", "pydefect, finite-size charge corrections, 25 runs: 2 to 4 s each on 4 vCPUs, summing to 69 s.", "Its runs, timed or not, include those on the perfect crystal, and the semilocal search for the defect's structures."]}}